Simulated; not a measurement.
{"formula": "SrB4O7", "space_group": "Pmn2_1", "property": "band gap under pressure", "method": {"name": "r²SCAN, from cells of slightly less and more volume with the shape and atoms relaxed, at 0 K", "program": "dft", "known_error": "In our tests of r²SCAN on nine mostly stiff crystals without moments, the gap's dE/d ln V was on average 1.0 eV from the measured one and its dE/dP 7 meV per GPa, though a soft crystal's error per GPa can be many times that."}, "notes": ["The remaining notes are on the crystal's structure and ground state.", "The gap in r²SCAN is typically 20 to 30% too narrow, by our tests."], "values": {"gap_slope_with_pressure_meV_per_GPa": 39.3, "gap_slope_with_log_volume_eV": -6.29, "least_direct_gap_slope_with_log_volume_eV": -5.95, "hydrostatic_bulk_modulus_GPa": 160}, "structure": {"cell": {"a": 10.719, "b": 4.429, "c": 4.238}, "sites": [["Sr", "2a", 0, 0.2115, 0], ["B", "4b", 0.1217, 0.674, 0.4704], ["B", "4b", 0.249, 0.8218, 0.9952], ["O", "2a", 0, 0.7723, 0.5761], ["O", "4b", 0.1355, 0.7264, 0.1342], ["O", "4b", 0.1414, 0.357, 0.5418], ["O", "4b", 0.2223, 0.868, 0.6381]], "relaxed_in": "r²SCAN", "starting_structure": "a measured one from the Crystallography Open Database"}, "ground_state": {"method": "r²SCAN", "program": "dft", "energy_above_hull_meV_per_atom": 0, "band_gap_eV": 8.01, "magnetic_order": "none"}, "notes_on_the_results": {"notes": ["With 2% less and more volume (steps of 0.02 in ln V), and the shape and atoms relaxed, the pressure changes by +3.33 and −3.07 GPa, which is a bulk modulus of 160 GPa. Each 1% of volume changes a by 0.37%, b by 0.32% and c by 0.32%.", "The r²SCAN gap changes by +126 meV when squeezed and by −126 meV when stretched, so dE/d ln V is −6.29 eV and dE/dP is 39.3 meV per GPa.", "The least direct gap changes by +116 meV when squeezed and by −122 meV when stretched, so its dE/d ln V is −5.95 eV and its dE/dP is 37.2 meV per GPa."]}, "run_times": {"this_property": ["r²SCAN relaxation in a fixed cell, 6 runs (24 atoms, 196 k-points): from 16 s (2 steps) to 83 s (4 steps) on 16 vCPUs (AMD EPYC), summing to 4.1 min.", "r²SCAN single point with band energies, 3 runs (24 atoms, 60 k-points, bands at 50 k-points): 6 to 14 s each on 16 vCPUs, summing to 33 s.", "Together these used 74 vCPU-minutes."]}}